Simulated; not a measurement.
{"material": "Mo(110) on Ta-ended TaN(0001) (ε-TaN structure)", "family": "metal films on conducting carbides and nitrides", "design": {"metal": "Mo(110)", "substrate": "epsilon-TaN(0001):Ta"}, "interface": "Mo(110) on Ta-ended TaN(0001) (ε-TaN structure)", "metal_structure": "bcc", "model": "A clean film on a clean face, at 0 K. It is strained to a common cell with at least six of its atoms to a layer, and never to a smaller one or a multiple of that, even where the two lattices match, so it usually meets the face at many different sites. The work of adhesion is the work to part them, or twice the metal's surface energy if that is less. The contact angle follows from it by the Young–Dupré equation.", "method": "r²SCAN+rVV10 with PAW at 450 eV, in the DFT code. The learned potential PET-MAD searched for the face's reconstruction and the film's placing, and DFT relaxed the lowest that it found, with the ceramic's lower half held and the film's outer layers rigid. There is no dipole correction. Each material's crystal and surface energy, and an insulator's band edges, were calculated once beforehand, and aren't among this design's timed runs.", "check_against_measurements": {"summary": "The work of adhesion was compared with published wetting, mostly read at second hand (Samsonov 1980, Xiao 1996, Nicholas 1998, Frage 2002, and others). Nearly all is of liquid drops, whose works were divided by 0.78, the median ratio of the liquids' measured tensions to the calculated surface energies. Only six pairs on these crystals were scored, too few for a verdict. Changes between Ag, Cu, Co and Ni on TiN were 0.89 J/m² off, against 1.68 for predicting none. The one change of substrate was 2.7 J/m² off, against a single doubtful angle for Co on ZrN, so the least change is supported only for a change of metal. On TiN and TiC, Ag, Cu, Co and Sn came out 0.5 to 1.2 J/m² too high. Pairs that reacted in the laboratory or were disputed were left out, though some are allowed here, such as Co on TiC. The angle was not scored, and the height is unchecked. Those six are all on the rock salt structure. Two that were found later, Cu on Mo₂C and Ag on Ti₂SnC, were missed by 0.1 and 0.2 J/m². The second was calculated to wet fully, so its value is just twice silver's surface energy. The other structures are unchecked, as are films of Sb, Bi and compounds.", "properties": {"work of adhesion": {"bar": "missed, with an error in a change of 1.30 J/m² where at most 0.45 was allowed, on 4 independent changes where 8 were needed", "least_change_taken_as_resolved": "1.5 J/m²"}}}, "warnings": ["This face's ending names its highest atoms, or an ionic crystal's highest cation, which needn't make up its whole outer plane."], "work_of_adhesion_J_per_m2": 5.88, "work_to_part_J_per_m2": 5.88, "work_to_part_before_sides_relax_J_per_m2": 6.08, "work_to_part_by_PET_MAD_J_per_m2": 5.7, "given_back_as_sides_relax_J_per_m2": {"film": 0.13, "ceramic": 0.07}, "contact_angle_degrees": 42, "metal_surface_energy_J_per_m2": 3.37, "ceramic_surface_energy_mean_of_both_faces_J_per_m2": 3.96, "first_layer_above_highest_ceramic_atom_angstrom": 2.24, "first_layer_to_nearest_ceramic_atom": {"Mo–Ta": {"least_angstrom": 2.68, "mean_angstrom": 2.74, "film_atoms": 10, "film_atoms_near_the_least": 10, "near_means_within_angstrom": 0.35}, "Mo–N": {"least_angstrom": 3.71, "mean_angstrom": 3.82, "film_atoms": 10, "film_atoms_near_the_least": 10, "near_means_within_angstrom": 0.35}}, "in_the_top_angstrom_of_a_cell_of_the_bare_face": "2 Ta", "area_angstrom2": 70.0, "film_principal_strains": [0.0108, -0.0096], "angle_as_laid_between_film_shortest_in_plane_bond_and_face_shortest_repeat_degrees": 19.1, "k_mesh": [5, 2, 1], "crystals": ["TaN is indexed in P-62m, with a = 5.189 Å, c = 2.904 Å, as DFT relaxed it. It started from the Crystallography Open Database's entry 2106407, which PET-MAD relaxed first."], "structure_relaxed_by_PET_MAD": {"cell_angstrom": [[5.189, 0.0, 0.0], [2.594, 13.481, 0.0], [0.0, 0.0, 27.036]], "elements": ["Ta", "Ta", "Ta", "N", "N", "N", "N", "N", "N", "N", "N", "N", "Ta", "Ta", "Ta", "Ta", "Ta", "Ta", "Ta", "Ta", "Ta", "N", "N", "N", "N", "N", "N", "N", "N", "N", "Ta", "Ta", "Ta", "Ta", "Ta", "Ta", "Ta", "Ta", "Ta", "N", "N", "N", "N", "N", "N", "N", "N", "N", "Ta", "Ta", "Ta", "Ta", "Ta", "Ta", "Mo", "Mo", "Mo", "Mo", "Mo", "Mo", "Mo", "Mo", "Mo", "Mo", "Mo", "Mo", "Mo", "Mo", "Mo", "Mo", "Mo", "Mo", "Mo", "Mo", "Mo", "Mo", "Mo", "Mo", "Mo", "Mo", "Mo", "Mo", "Mo", "Mo", "Mo", "Mo", "Mo", "Mo", "Mo", "Mo", "Mo", "Mo", "Mo", "Mo"], "positions_angstrom": [[7.783, 13.481, 5.5], [2.594, 4.494, 5.5], [5.189, 8.987, 5.5], [4.527, 13.481, 5.515], [4.527, 4.494, 5.515], [1.933, 8.987, 5.515], [1.628, 2.819, 5.515], [4.222, 7.313, 5.515], [6.816, 11.807, 5.515], [4.222, 1.674, 5.515], [1.628, 6.168, 5.515], [4.222, 10.662, 5.515], [5.189, 2.996, 6.701], [2.594, 7.49, 6.701], [5.189, 11.983, 6.701], [2.594, 1.498, 6.701], [5.189, 5.992, 6.701], [2.594, 10.486, 6.701], [0.0, 0.0, 8.281], [2.594, 4.494, 8.281], [5.189, 8.988, 8.281], [2.038, 0.0, 8.281], [4.632, 4.494, 8.281], [2.038, 8.988, 8.281], [1.576, 2.729, 8.281], [4.17, 7.223, 8.281], [6.765, 11.717, 8.281], [4.17, 1.765, 8.281], [1.576, 6.259, 8.281], [4.17, 10.752, 8.281], [5.172, 2.996, 9.726], [2.606, 7.487, 9.719], [5.188, 11.982, 9.713], [2.578, 1.5, 9.716], [5.203, 5.99, 9.726], [2.598, 10.486, 9.715], [2.572, 13.482, 11.336], [2.59, 4.479, 11.372], [5.211, 9.0, 11.335], [4.594, 13.457, 11.163], [4.615, 4.5, 11.211], [2.044, 8.988, 11.172], [1.538, 2.746, 11.199], [4.231, 7.236, 11.173], [6.774, 11.727, 11.183], [4.122, 1.739, 11.205], [1.628, 6.258, 11.189], [4.181, 10.737, 11.159], [5.11, 2.971, 12.619], [2.714, 7.532, 12.598], [5.197, 11.943, 12.602], [2.476, 1.436, 12.591], [5.264, 5.975, 12.62], [2.608, 10.494, 12.606], [8.182, 3.218, 14.776], [5.903, 1.783, 14.888], [8.762, 0.452, 14.828], [7.56, 5.801, 14.8], [10.465, 4.513, 14.978], [9.353, 9.871, 14.782], [6.934, 8.549, 14.881], [9.807, 7.224, 14.9], [8.9, 12.591, 14.781], [11.714, 11.231, 14.906], [9.548, 2.472, 17.056], [7.241, 1.133, 17.029], [4.884, -0.225, 17.026], [9.001, 5.172, 17.093], [6.711, 3.817, 17.087], [10.806, 9.225, 17.053], [8.463, 7.862, 17.054], [6.156, 6.518, 17.086], [10.3, 11.92, 17.037], [7.983, 10.562, 17.045], [8.11, 3.148, 19.313], [5.775, 1.8, 19.313], [8.629, 0.452, 19.313], [7.592, 5.845, 19.313], [10.445, 4.497, 19.313], [9.408, 9.889, 19.313], [7.073, 8.541, 19.313], [9.926, 7.193, 19.313], [8.889, 12.586, 19.313], [11.743, 11.237, 19.313], [9.537, 2.474, 21.536], [7.202, 1.126, 21.536], [4.867, -0.222, 21.536], [9.018, 5.171, 21.536], [6.683, 3.822, 21.536], [10.835, 9.215, 21.536], [8.5, 7.867, 21.536], [6.164, 6.519, 21.536], [10.316, 11.911, 21.536], [7.981, 10.563, 21.536]]}, "structure_relaxed_by_DFT": {"cell_angstrom": [[5.189, 0.0, 0.0], [2.594, 13.481, 0.0], [0.0, 0.0, 27.036]], "elements": ["Ta", "Ta", "Ta", "N", "N", "N", "N", "N", "N", "N", "N", "N", "Ta", "Ta", "Ta", "Ta", "Ta", "Ta", "Ta", "Ta", "Ta", "N", "N", "N", "N", "N", "N", "N", "N", "N", "Ta", "Ta", "Ta", "Ta", "Ta", "Ta", "Ta", "Ta", "Ta", "N", "N", "N", "N", "N", "N", "N", "N", "N", "Ta", "Ta", "Ta", "Ta", "Ta", "Ta", "Mo", "Mo", "Mo", "Mo", "Mo", "Mo", "Mo", "Mo", "Mo", "Mo", "Mo", "Mo", "Mo", "Mo", "Mo", "Mo", "Mo", "Mo", "Mo", "Mo", "Mo", "Mo", "Mo", "Mo", "Mo", "Mo", "Mo", "Mo", "Mo", "Mo", "Mo", "Mo", "Mo", "Mo", "Mo", "Mo", "Mo", "Mo", "Mo", "Mo"], "positions_angstrom": [[7.783, 13.481, 5.5], [2.594, 4.494, 5.5], [5.189, 8.987, 5.5], [4.527, 13.481, 5.515], [4.527, 4.494, 5.515], [1.933, 8.987, 5.515], [1.628, 2.819, 5.515], [4.222, 7.313, 5.515], [6.816, 11.807, 5.515], [4.222, 1.674, 5.515], [1.628, 6.168, 5.515], [4.222, 10.662, 5.515], [5.189, 2.996, 6.701], [2.594, 7.49, 6.701], [5.189, 11.983, 6.701], [2.594, 1.498, 6.701], [5.189, 5.992, 6.701], [2.594, 10.486, 6.701], [0.0, 0.0, 8.281], [2.594, 4.494, 8.281], [5.189, 8.988, 8.281], [2.038, 0.0, 8.281], [4.632, 4.494, 8.281], [2.038, 8.988, 8.281], [1.576, 2.729, 8.281], [4.17, 7.223, 8.281], [6.765, 11.717, 8.281], [4.17, 1.765, 8.281], [1.576, 6.259, 8.281], [4.17, 10.752, 8.281], [5.171, 2.998, 9.703], [2.607, 7.493, 9.697], [5.191, 11.986, 9.693], [2.58, 1.499, 9.695], [5.205, 5.994, 9.703], [2.604, 10.487, 9.694], [2.574, 13.486, 11.307], [2.584, 4.492, 11.302], [5.219, 9.006, 11.277], [4.59, 13.464, 11.137], [4.614, 4.501, 11.18], [2.054, 8.993, 11.147], [1.545, 2.75, 11.163], [4.238, 7.24, 11.137], [6.785, 11.731, 11.151], [4.128, 1.75, 11.169], [1.621, 6.274, 11.173], [4.195, 10.744, 11.134], [5.118, 2.975, 12.587], [2.758, 7.515, 12.575], [5.22, 11.95, 12.576], [2.501, 1.446, 12.561], [5.257, 5.96, 12.592], [2.615, 10.482, 12.573], [8.164, 3.146, 14.766], [5.892, 1.714, 14.845], [8.758, 0.391, 14.809], [7.593, 5.752, 14.758], [10.47, 4.464, 14.946], [9.363, 9.833, 14.772], [6.95, 8.508, 14.856], [9.82, 7.194, 14.886], [8.887, 12.531, 14.771], [11.713, 11.187, 14.883], [9.566, 2.421, 17.051], [7.233, 1.086, 17.015], [4.881, -0.277, 17.024], [9.012, 5.126, 17.063], [6.723, 3.763, 17.064], [10.815, 9.178, 17.046], [8.471, 7.812, 17.032], [6.152, 6.472, 17.073], [10.311, 11.871, 17.035], [7.976, 10.508, 17.038], [8.115, 3.102, 19.264], [5.78, 1.754, 19.264], [8.634, 0.406, 19.264], [7.596, 5.798, 19.264], [10.45, 4.45, 19.264], [9.412, 9.842, 19.264], [7.077, 8.494, 19.264], [9.931, 7.146, 19.264], [8.893, 12.539, 19.264], [11.747, 11.191, 19.264], [9.542, 2.428, 21.487], [7.207, 1.08, 21.487], [4.872, -0.269, 21.487], [9.023, 5.124, 21.487], [6.688, 3.776, 21.487], [10.839, 9.168, 21.487], [8.504, 7.82, 21.487], [6.169, 6.472, 21.487], [10.32, 11.865, 21.487], [7.985, 10.516, 21.487]]}, "run_times": ["search of a film's placings with PET-MAD (94 atoms): 43 s on 16 vCPUs (Intel Xeon).", "r²SCAN+rVV10 relaxation of a slab, 5 runs (40 to 94 atoms): 57 to 214 s each on 16 vCPUs (AMD EPYC, Intel Xeon)."]}